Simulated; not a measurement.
{"formula": "Ce3Al", "space_group": "P6_3/mmc", "property": "relaxed structure and ground state", "method": {"name": "vdW-DF3-opt2", "program": "VASP 6.6.1", "in_general": "The crystal is relaxed with density functional theory in VASP, a plane-wave PAW code, using vdW-DF3-opt2, a nonlocal van der Waals functional, with spin. DFT starts from a learned potential's guess (PET-MAD or PET-OMat) where that lies near the starting structure, and from the starting structure too where the guess goes far. A few collinear magnetic orders are tried wherever a moment survives, and the relaxation keeps the starting symmetry unless such an order lowers it. All this is at 0 K, for perfectly ordered crystals, without zero-point energy, spin–orbit coupling or a Hubbard U. VASP gives the energies, forces and stresses, and our own optimiser moves the atoms and the cell, with the stress corrected for the finite cutoff.", "caveats": ["A partly filled f shell can have several states, which VASP didn't search, so this one may not be the lowest. We haven't tested this functional against measurements on such crystals."]}, "notes": ["Ce's 4f electrons are in the valence. Functionals often place such levels poorly, and we haven't tested vdW-DF3-opt2 on them.", "A partly filled f shell can have several states, which VASP didn't search, so this one may not be the lowest. We haven't tested this functional against measurements on such crystals."], "caution": "Some of these results are doubtful; see the notes after them.", "values": {"volume_Å3_per_atom": 24.9, "density_g_per_cm3": 7.46, "formation_energy_eV_per_atom": -0.134, "band_gap_eV": 0.0, "magnetic_order": "ferromagnetic", "net_spin_moment_μB_per_formula_unit": 1.66, "largest_atomic_spin_moment_μB": 0.47}, "structure": {"cell": {"a": 6.672, "c": 5.167}, "sites": [["Ce", "6h", 0.8196, 0.6392, 0.25], ["Al", "2c", "1/3", "2/3", 0.25]], "relaxed_in": "vdW-DF3-opt2", "starting_structure": "a measured one from the Crystallography Open Database", "before_relaxation": {"space_group": "P6_3/mmc", "cell": {"a": 7.043, "c": 5.451}, "sites": [["Ce", "6h", 0.8238, 0.6476, 0.25], ["Al", "2c", "1/3", "2/3", 0.25]]}}, "measured": ["Measured at an unlisted temperature: a = 7.043 Å and c = 5.451 Å (Havinga, Journal of the Less-Common Metals 41, 241, 1975; COD 1540060). The relaxed volume is 14.9% smaller. In the measured cell, the relaxed fractional coordinates put every atom within 0.06 Å of its measured place."], "notes_on_the_results": {"notes": ["Relaxed Ce₃Al: space group P6_3/mmc, 8 atoms in the primitive cell, 24.90 Å³ per atom, 7.46 g/cm³", "Neighbours: Ce has 8 Ce (2 at 3.06, 4 at 3.32 and 2 at 3.61 Å) and 4 Al (2 at 3.13 and 2 at 3.34 Å) [anticuboctahedron]. Al has 12 Ce (6 at 3.13 and 6 at 3.34 Å) [anticuboctahedron].", "DFT ends in this structure both from the starting structure and from a learned potential's guess.", "Formation energy: −0.134 eV per atom, from fcc Ce (space group Fm-3m) and fcc Al (space group Fm-3m).", "Magnetism: undecided, since the lowest states are too close to rank with confidence. One has no moments, and the results here are for another, which is ferromagnetic, with a net moment of 1.66 μB per formula unit (μ₀M = 0.194 T). The moments within atomic spheres, whose radii are about 0.4 of each atom's shortest bond and so grow with it, are Ce 0.47 μB. DFT often gives a metal weak moments that the real one lacks, so these may not be real.", "This is the lowest state found from 14 collinear starts. On the structure relaxed from parallel spins, rougher runs with fewer k-points give the states these energies in meV per Ce, by the share of Ce–Ce pairs that are opposed: parallel, 0; none at 3.06 Å, half at 3.32 Å and half at 4.52 Å (0.3 μB on Ce), +2.4; no moments, +3.1; none at 3.06 Å, none at 3.32 Å and half at 4.52 Å (0.2 μB on only 2/3 of the Ce), +3.6. With each relaxed and with the full k-points, the best other state lies 2.1 meV per Ce higher. The list leaves out further states, from +3.6 up.", "Band gap (vdW-DF3-opt2): none, so it is a metal. The density of states at the Fermi level, averaged over about 0.1 eV, is 3.18 per eV per atom. Its spin polarisation is 36%, in favour of the majority spin."]}, "run_times": {"this_calculation": ["VASP, vdW-DF3-opt2 single point, 14 runs (8 atoms): from 41 s (150 k-points, light settings) to 6.4 min (150 k-points, spin-polarised, light settings) on 16 vCPUs, summing to 34 min.", "VASP, vdW-DF3-opt2 single point, 5 runs (16 atoms, spin-polarised, light settings): from 3.9 min (75 k-points) to 9.8 min (108 k-points) on 32 vCPUs (AMD EPYC), summing to 32 min.", "The learned potential PET-OMat, finite-difference Hessian to precondition DFT's relaxation, 7 runs: from 9 s to 12 s (both of those: 8 atoms) on 4 vCPUs (AMD EPYC), summing to 76 s.", "VASP, vdW-DF3-opt2 relaxation, 5 runs (8 atoms): from 1.9 min (80 k-points, 4 steps) to 13 min (36 k-points, spin-polarised, 7 steps) on 16 vCPUs, summing to 36 min.", "VASP, vdW-DF3-opt2 relaxation, 2 runs (16 atoms, 60 k-points, spin-polarised, 4 steps): 16 to 24 min each on 32 vCPUs.", "VASP, vdW-DF3-opt2 single point with band energies (8 atoms, 288 k-points, bands at 68 k-points, spin-polarised): 5.1 min on 16 vCPUs (Intel Xeon).", "Together these used 59 vCPU-hours."]}}